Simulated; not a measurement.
{"formula": "ScCoRh2B", "space_group": "P4/mmm", "property": "plasma frequency and Fermi velocity", "method": {"name": "r²SCAN", "program": "The DFT code and BoltzTraP2 26.3.1", "known_error": "In our tests on 28 metals, its plasma frequencies missed the measured ones by 13% in the median and were mostly too high, most of all in the magnets Fe and FeSn, at 1.7 and 2.6 times the measured."}, "notes": ["BoltzTraP2 interpolated the bands from 294 irreducible k-points. The sums over the Fermi surface are at 300 K, without spin–orbit coupling. The plasma frequency is Drude's, unscreened. All electrons are taken to have one mean free path λ, which isn't calculated. Correlations that make electrons heavier are left out.", "These are the figures of the magnetic order that is given, and can change much with that order.", "The remaining notes are on the crystal's structure and ground state.", "r²SCAN puts the magnetic metals Cr, Fe and Co too low in energy beside many of their compounds, so one that has been made can seem unstable, most of all where that element is among its competing phases.", "r²SCAN can give a metal moments that are too large, or that the real one lacks, and can choose the wrong order."], "values": {"plasma_frequency_eV": 2.64, "rms_fermi_velocity_1e5_m_per_s": 3.51, "resistivity_times_mean_free_path_1e-16_ohm_m2": 26.4, "lowest_plasma_frequency_eV": 2.37, "highest_plasma_frequency_eV": 3.11, "resistivity_times_mean_free_path_along_best_axis_1e-16_ohm_m2": 18.4, "resistivity_times_mean_free_path_along_worst_axis_1e-16_ohm_m2": 33.9, "spin_polarisation_of_current_percent": -68}, "structure": {"cell": {"a": 4.09, "c": 3.891}, "sites": [["Sc", "1a", 0, 0, 0], ["Co", "1c", 0.5, 0.5, 0], ["Rh", "2e", 0, 0.5, 0.5], ["B", "1d", 0.5, 0.5, 0.5]], "relaxed_in": "r²SCAN", "starting_structure": "a calculated one from the Alexandria database"}, "ground_state": {"method": "r²SCAN", "program": "dft", "energy_above_hull_meV_per_atom": 51, "magnetic_order": "ferromagnetic"}, "notes_on_the_results": {"notes": ["The plasma frequency is 2.37 eV in the ab plane and 3.11 along c, with a root mean square of 2.64.", "The resistivity times λ is 33.9 × 10⁻¹⁶ Ω m² in the ab plane and 18.4 along c, with a harmonic mean of 26.4.", "The mean plasma frequency is 1.06 eV for the majority spin and 2.42 eV for the minority spin, which add in squares. In these sums the two spins have 0.02 and 0.26 states per eV and atom, with root-mean-square velocities of 5.56 and 3.32 × 10⁵ m/s. With one relaxation time, the current's spin polarisation is 68%, in favour of the minority spin."]}, "run_times": {"this_property": ["r²SCAN single point with band energies (5 atoms, 1,792 k-points, bands at 115 k-points, spin-polarised): 20 s on 4 vCPUs (AMD EPYC).", "r²SCAN single point with band energies, 2 runs (5 atoms, 1,792 k-points, spin-polarised): 7 s (bands at 294 k-points) and 10 s (bands at 320 k-points) on 16 vCPUs (AMD EPYC).", "BoltzTraP2, band interpolation and Boltzmann transport, 2 runs (5 atoms, 7 bands): 6 s (115 irreducible k-points) and 6 s (294 irreducible k-points) on 4 vCPUs (AMD EPYC).", "Together these used 6.7 vCPU-minutes."]}}